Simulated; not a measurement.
{"material": "amorphous Si₆₃C₃₁N₆ at 2.505 g/cm³", "family": "covalent amorphous films", "design": {"base": "Si", "second": "N", "second_percent": 6, "third": "C", "third_percent": 31, "fourth": null, "fourth_percent": 0, "packing": 99}, "nominal_atomic_percent": {"C": 31.0, "N": 6.0, "Si": 63.0}, "method": "One cell of this glass, which learned potentials quenched from the melt and DFT then relaxed. One cell's values scatter about the glass's. Springs hindered gas molecules from forming while it was hot, and where there is Si they also hinder any O from bonding to C or H. The density is an input. So fast a quench leaves far more dangling bonds than a real film has, and the composition may really crystallise or unmix. VASP then calculated the cells in r²SCAN+rVV10 at one k-point, without spin. A cell counts as relaxed if no force is over 0.15 eV/Å. A learned potential proposes how the ions follow a strain or a field, and directions in which it slides are pinned. That can leave one cell's modulus a fifth too high. The moduli are Voigt's averages, an upper bound. Neighbours are counted within 0.4 Å of the sum of their covalent radii but not across four-membered rings, and their means are over the atoms other than hydrogen. The mean bond length averages each kind of bond's median, and leaves out bonds to hydrogen. The formation energy is from the elements' crystals and molecules, whose runs had their own cutoff and k-meshes, with no correction. The electrons' responses are plain r²SCAN's. The spectrum is of independent electrons on a finer mesh, with the empty bands raised by HSE06's shift. The index is at 633 nm, from ε∞ in a finite field, with that spectrum's dispersion. A defect's absorption can pull a cell's index below √ε∞.", "check_against_measurements": {"summary": "Against measurements on deposited films, at their measured densities, this method's mean error, and its root-mean-square error in a change, were: Young's modulus 15% high and 31% (9 cases, and 4 with no value); index 31% high and 76% (10 cases, and 7 with no value); dielectric constant κ 4% low and 23% (13 cases, and 1 with no value). Over amorphous materials of all sorts, they were 1% high and 2% for 50 bond lengths, and 1% high and 13% for 53 coordination numbers. The index did no better than predicting no change. No formation energy or thermal conductivity was compared.", "properties": {"Young's modulus": {"bar": "missed, with an error in a change of 31%, against a bar of 22% and 143% for predicting no change", "least_change_taken_as_resolved": "37%"}, "dielectric constant κ": {"bar": "missed, with an error in a change of 23%, against a bar of 15% and 40% for predicting no change", "least_change_taken_as_resolved": "27%"}, "mean bond length": {"bar": "missed, with an error in a change of 2.7% among films, against a bar of 2% and 22% for predicting no change", "least_change_taken_as_resolved": "4%"}, "mean coordination number": {"bar": "missed, with an error in a change of 13% (15% among films), against a bar of 10% and 69% for predicting no change", "least_change_taken_as_resolved": "17%"}}, "failed": {"refractive index": "an error in a change of 76%, against a bar of 3.5% and 18% for predicting no change"}}, "atoms_in_the_cell": {"C": 31, "N": 6, "Si": 63}, "density_g_per_cm3": 2.505, "youngs_modulus_gpa": 181.039, "mean_coordination": 3.82, "mean_bond_length_angstrom": 2.028, "formation_energy_ev_per_atom": 0.129, "pressure_gpa": -5.648, "bulk_modulus_gpa": 99.163, "shear_modulus_gpa": 75.703, "hse06_gap_between_levels_at_gamma_ev": 0.377, "failures": ["It gave no response to a field. Its gap in r²SCAN is under 0.25 eV, which is too narrow for a finite field."], "structure_from_the_learned_potential": {"cubic_cell_side_angstrom": 11.384, "positions_angstrom": {"C": [[0.876, 11.155, 3.193], [4.383, 2.625, 10.473], [2.675, 3.91, 7.752], [5.273, 2.931, 7.644], [5.09, 11.024, 9.167], [0.289, 4.042, 5.321], [5.558, 9.01, 0.044], [8.862, 7.371, 8.555], [9.959, 6.958, 5.646], [3.837, 0.485, 3.474], [2.014, 0.534, 5.967], [7.271, 1.345, 10.592], [4.267, 3.184, 1.74], [2.221, 1.495, 0.944], [3.051, 9.241, 4.594], [6.723, 9.059, 8.158], [5.026, 0.162, 0.784], [11.334, 2.471, 7.692], [11.306, 0.926, 10.457], [9.226, 9.942, 3.711], [10.26, 0.955, 5.394], [2.505, 1.185, 8.923], [2.811, 9.655, 7.613], [0.285, 9.5, 5.519], [6.632, 2.786, 5.008], [1.869, 6.458, 1.607], [11.31, 5.334, 8.209], [7.453, 0.745, 7.454], [5.168, 11.268, 6.038], [9.155, 10.331, 9.717], [0.356, 8.393, 2.699]], "N": [[0.294, 10.914, 8.076], [9.093, 9.725, 6.752], [0.32, 8.046, 7.933], [3.003, 9.48, 1.752], [2.636, 10.448, 10.594], [1.499, 6.656, 4.634]], "Si": [[6.916, 3.704, 8.144], [6.559, 10.354, 0.996], [1.165, 1.017, 7.638], [4.293, 7.718, 4.398], [6.562, 7.439, 3.439], [8.055, 1.805, 8.939], [1.766, 0.831, 10.653], [6.137, 10.753, 7.602], [1.446, 7.552, 9.188], [7.01, 7.252, 7.545], [9.895, 8.939, 5.387], [1.316, 8.401, 4.448], [6.029, 1.66, 6.471], [8.909, 0.399, 4.155], [10.809, 9.998, 2.561], [0.809, 1.423, 2.25], [3.975, 10.042, 0.46], [8.084, 6.374, 5.445], [9.666, 3.432, 0.053], [3.664, 2.695, 8.713], [1.685, 8.343, 1.397], [2.381, 5.392, 0.059], [5.442, 9.149, 9.535], [2.706, 10.427, 3.185], [3.546, 4.098, 3.175], [8.784, 0.014, 6.386], [4.001, 1.31, 1.824], [3.014, 3.105, 0.362], [7.961, 3.9, 5.932], [10.356, 2.759, 6.025], [5.624, 11.307, 4.148], [7.499, 2.64, 0.602], [0.9, 4.083, 7.326], [3.592, 8.041, 8.298], [6.465, 5.663, 9.314], [10.442, 6.84, 7.621], [8.368, 11.237, 11.103], [3.344, 10.501, 6.048], [11.303, 5.831, 4.642], [4.771, 3.369, 4.927], [6.301, 7.37, 0.632], [0.486, 5.621, 9.953], [8.573, 9.209, 8.411], [3.284, 10.887, 8.94], [1.192, 9.278, 10.703], [2.745, 6.264, 3.338], [4.17, 4.402, 6.871], [5.433, 3.694, 0.333], [0.888, 9.503, 7.275], [10.914, 10.691, 9.647], [10.38, 2.242, 9.349], [11.358, 6.521, 2.248], [10.352, 1.135, 0.694], [4.819, 5.81, 11.029], [4.705, 6.758, 6.642], [7.102, 1.718, 3.465], [1.411, 3.159, 3.923], [10.164, 5.764, 0.211], [8.316, 6.698, 10.31], [5.431, 0.97, 10.502], [7.288, 9.634, 3.206], [3.019, 1.678, 4.823], [0.478, 11.325, 5.011]]}}, "structure_relaxed_by_dft": {"cubic_cell_side_angstrom": 11.384, "positions_angstrom": {"C": [[0.857, 11.143, 3.187], [4.373, 2.62, 10.467], [2.681, 3.941, 7.748], [5.265, 2.928, 7.63], [5.099, 11.03, 9.164], [0.284, 4.026, 5.3], [5.56, 9.007, 0.038], [8.884, 7.389, 8.57], [9.95, 6.951, 5.663], [3.834, 0.49, 3.474], [2.026, 0.527, 5.977], [7.278, 1.353, 10.598], [4.263, 3.188, 1.734], [2.216, 1.478, 0.953], [3.062, 9.244, 4.6], [6.716, 9.051, 8.156], [5.027, 0.166, 0.793], [11.339, 2.474, 7.663], [11.326, 0.952, 10.45], [9.166, 9.976, 3.675], [10.257, 0.944, 5.398], [2.506, 1.2, 8.923], [2.813, 9.656, 7.618], [0.284, 9.497, 5.527], [6.603, 2.795, 4.989], [1.864, 6.447, 1.588], [11.287, 5.315, 8.19], [7.449, 0.766, 7.452], [5.168, 11.266, 6.026], [9.167, 10.317, 9.753], [0.369, 8.357, 2.713]], "N": [[0.284, 10.918, 8.079], [9.072, 9.733, 6.762], [0.341, 8.039, 7.926], [3.006, 9.472, 1.75], [2.65, 10.451, 10.593], [1.508, 6.65, 4.633]], "Si": [[6.92, 3.687, 8.16], [6.564, 10.363, 0.998], [1.168, 1.02, 7.637], [4.307, 7.729, 4.386], [6.543, 7.436, 3.371], [8.075, 1.808, 8.943], [1.786, 0.827, 10.651], [6.142, 10.758, 7.6], [1.466, 7.564, 9.199], [7.075, 7.236, 7.593], [9.895, 8.908, 5.458], [1.351, 8.392, 4.492], [6.017, 1.649, 6.457], [8.879, 0.418, 4.171], [10.841, 9.913, 2.799], [0.785, 1.415, 2.239], [3.979, 10.053, 0.457], [8.078, 6.33, 5.456], [9.649, 3.457, 11.379], [3.662, 2.703, 8.717], [1.689, 8.338, 1.381], [2.362, 5.359, 0.038], [5.45, 9.166, 9.534], [2.714, 10.42, 3.185], [3.511, 4.092, 3.163], [8.776, 0.033, 6.379], [3.99, 1.312, 1.827], [2.991, 3.094, 0.355], [7.974, 3.885, 5.937], [10.358, 2.742, 6.021], [5.634, 11.312, 4.138], [7.49, 2.698, 0.575], [0.903, 4.078, 7.296], [3.608, 8.051, 8.318], [6.495, 5.648, 9.321], [10.454, 6.847, 7.621], [8.367, 11.244, 11.125], [3.344, 10.493, 6.055], [11.304, 5.816, 4.652], [4.742, 3.356, 4.917], [6.281, 7.349, 0.636], [0.497, 5.635, 9.933], [8.568, 9.231, 8.43], [3.287, 10.902, 8.934], [1.201, 9.269, 10.694], [2.761, 6.264, 3.328], [4.183, 4.39, 6.854], [5.406, 3.704, 0.316], [0.891, 9.506, 7.288], [10.924, 10.706, 9.655], [10.4, 2.259, 9.317], [11.368, 6.487, 2.258], [10.347, 1.231, 0.667], [4.799, 5.809, 10.987], [4.69, 6.743, 6.634], [7.092, 1.743, 3.409], [1.39, 3.139, 3.896], [10.191, 5.775, 0.208], [8.325, 6.705, 10.345], [5.425, 0.975, 10.507], [7.238, 9.645, 3.193], [3.012, 1.672, 4.828], [0.481, 11.333, 5.038]]}}, "run_times": ["melt and quenches on learned NEPs in LAMMPS, and an anneal on PET-MAD-S 1.6, 6 runs (100 atoms): 3,722 to 4,201 s each on 4 vCPUs (AMD EPYC).", "r²SCAN+rVV10 relaxation in VASP, 6 runs (100 atoms): 448 to 927 s each on 16 vCPUs (AMD EPYC, Intel Xeon).", "r²SCAN response to a field in VASP, 2 runs (100 atoms): 815 to 1,278 s each on 16 vCPUs (Intel Xeon).", "r²SCAN+rVV10 force constants in VASP, 2 runs (100 atoms): 366 to 711 s each on 16 vCPUs (AMD EPYC, Intel Xeon).", "r²SCAN+rVV10 elastic constants in VASP, 6 runs (100 atoms): 581 to 1,047 s each on 16 vCPUs (AMD EPYC, Intel Xeon).", "HSE06 levels in VASP, 4 runs (100 atoms): 83 to 131 s each on 16 vCPUs (AMD EPYC, Intel Xeon).", "r²SCAN optical spectrum in VASP, 4 runs (100 atoms): 372 to 903 s each on 16 vCPUs (AMD EPYC).", "r²SCAN response to a field in VASP, with no result, 2 runs: 46 to 5,957 s each on 16 vCPUs (AMD EPYC, Intel Xeon)."]}